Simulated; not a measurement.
{"formula": "Ba2RuNbO6", "space_group": "Fm-3m", "property": "Bader charges", "method": {"name": "r²SCAN, with Bader's analysis of the density", "program": "our DFT code", "known_error": "In our tests on over 100 crystals, our DFT code's and VASP's mean charges of an element differed by 0.01 e in the median, and by about 0.3 e at most, in perchlorates, where our DFT code's match a calculation with all the electrons."}, "notes": ["A Bader charge is not an oxidation state: in a salt it's usually smaller, and in an alloy it also counts how the atoms share the space.", "Our own script averages the atoms' charges, and gives any maximum of the density on a bond between two like atoms of a non-metal or metalloid to those atoms.", "Electrons between the atoms, as in an electride, count as an atom's unless the density has a maximum there.", "The remaining notes are on the crystal's structure and ground state.", "Without a U, r²SCAN can turn an insulating oxide or halide with moments into a metal.", "r²SCAN can give a metal moments that are too large, or that the real one lacks, and can choose the wrong order."], "caution": "The crystal's structure or ground state is in some doubt; see the notes after the results.", "values": {"mean_charges_e": {"Ba": 1.58, "Ru": 1.6, "Nb": 2.72, "O": -1.25}, "mean_basin_volumes_Å3": {"Ba": 20.8, "Ru": 11.4, "Nb": 9.0, "O": 11.8}}, "structure": {"cell": {"a": 8.103}, "sites": [["Ba", "8c", 0.25, 0.25, 0.25], ["Ru", "4a", 0, 0, 0], ["Nb", "4b", 0.5, 0.5, 0.5], ["O", "24e", 0.2532, 0, 0]], "relaxed_in": "r²SCAN", "starting_structure": "a calculated one from the Alexandria database"}, "ground_state": {"method": "r²SCAN", "program": "our DFT code", "energy_above_hull_meV_per_atom": 11, "magnetic_order": "ferromagnetic"}, "notes_on_the_results": {"notes": ["The remaining notes are on the crystal's structure and ground state.", "The Ru ions lie on a symmetry axis and, by a rough count from the net moment, may have their d level partly filled. Uniform strains that split it led to no clearly lower state, but no run started from a Jahn–Teller distortion that alternates from ion to ion. So r²SCAN could have missed a gap that needs such a distortion, or an order of the orbitals or charges.", "The ground state leaves out spin–orbit coupling, which is strong on Ru, and can change or remove the moments, and with them the order and any gap."]}, "run_times": {"this_property": ["Our DFT code, r²SCAN single point with Bader charges (10 atoms, 1,024 k-points, spin-polarised): 41 s on 4 vCPUs (AMD EPYC)."]}}